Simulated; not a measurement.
{"formula": "LaRhGa2", "space_group": "Cmmm", "property": "optical response and colour of a metal", "method": {"name": "r²SCAN", "program": "dft", "known_error": "In our tests on 21 metals, its reflectance near 633 nm missed the measured one by 4 percentage points in the median, but by 19 to 28 in copper, TiN and AuAl₂, and in an earlier test by 38 in VN."}, "notes": ["The spectrum is that of independent particles, without local fields or spin–orbit coupling. The free electrons' damping isn't calculated, but taken as 0.1 eV. The transitions between bands are smeared by 0.1 eV, and their lifetimes, which would smooth peaks and dips, are left out.", "A reflectance is a flat surface's at normal incidence, and the colour is that of its mirror reflection in daylight. They and ε are means over polarisations. The film is free-standing and has that mean ε, and the sunlight is AM1.5G. The sphere is far smaller than the wavelength, and a value for a range is a mean over photon energy.", "r²SCAN misplaces the f levels of La, so the transitions from or to them are unreliable.", "The lowest plasmon is taken as the first energy at which ε₁ rises through zero with an ε₂ under 2, or under 5 if that zero is sharp. The strongest peak of energy loss can lie far higher. Over 8 eV ε₁ often grazes zero, so the plasmon can be many eV wide, and another zero could have counted. Its energy hasn't been tested against measurement."], "structure": {"cell": {"a": 4.224, "b": 18.565, "c": 4.251}, "sites": [["La", "4i", 0, 0.3564, 0], ["Rh", "4j", 0, 0.0759, 0.5], ["Ga", "2a", 0, 0, 0], ["Ga", "2c", 0.5, 0, 0.5], ["Ga", "4j", 0, 0.2122, 0.5]], "relaxed_in": "r²SCAN", "starting_structure": "a calculated one, made by putting other elements into a structure from the Materials Project or the Crystallography Open Database and relaxing it with the learned potential PET-OMat"}, "values": {"unscreened_plasma_energy_of_free_electrons_eV": 4.4, "least_unscreened_plasma_energy_over_polarisations_eV": 2.94, "polarisation_of_plasmon_and_onset": "along c", "lowest_plasmon_eV": 13.07, "interband_onset_eV": null, "reflectance_percent": {"450 nm": 45, "550 nm": 48, "633 nm": 57, "650 nm": 59}, "permittivity_at_633_nm": {"ε1": -3.0, "ε2": 14}, "interband_ε2": {"0.5 eV": 45, "0.75 eV": 44, "1 eV": 34, "1.25 eV": 25, "1.5 eV": 16, "2 eV": 13, "3 eV": 9.6, "5 eV": 8.1}, "plasmonic_quality_−ε1/ε2_at_633_nm": 0.22, "colour_CIELAB": {"L*": 76, "a*": 7, "b*": 5, "C*": 8}, "sunlight_absorbed_by_an_opaque_piece_percent": 40, "daylight_through_a_10_nm_film_percent": 34, "width_of_hyperbolic_range_eV": 0.0, "absorption_of_a_small_sphere_in_water_um2_per_um3": {"400 to 700 nm": 23, "700 to 1350 nm": 5.3}, "mean_interband_ε2_from_800_to_2500_nm": 32}, "ground_state": {"method": "r²SCAN", "program": "dft", "energy_above_hull_meV_per_atom": 41, "magnetic_order": "none"}, "notes_on_the_results": {"notes": ["The free electrons' plasma energy is 4.40 eV (4.8 along a, 2.9 along b and 5.2 along c). The plasmon is given for light polarised along c, where the crystal conducts best. That polarisation's ε₁ first rises through zero at 2.44 eV, but with an ε₂ of 7.5 that is too damped to count as a plasmon. The lowest zero that is sharp, or has little loss, is the plasmon at 13.07 eV.", "For light polarised along c, the ε₂ of the transitions between bands is already over 1 at 0.3 eV, the lowest energy that is looked at, so no onset is given. A clear window, in which it stays under 1 just above the plasmon, is looked for only where the plasmon lies under 5 eV.", "At 633 nm, by axis, ε is −7.1 + 7.5i along a, 2.9 + 24i along b and −4.7 + 9.0i along c. Depending on the polarisation, it reflects 63% along a, 55% along b and 54% along c, a contrast of 9 points.", "The absorption of a small sphere of it in water has no strong, clear peak between 0.5 and 5 eV, but rises to 57 μm² per μm³ by 5 eV. The sphere's plasmon needs ε₁ near −3.5 and a small ε₂.", "From 2.88 eV to 4.09 eV, ε₁ is negative for one polarisation and positive for another, and that is the widest of several such stretches. But to count as hyperbolic it has to be larger in size than ε₂ in both, and no such range is 0.05 eV wide. Within that stretch it comes nearest at 3.28 eV, where ε is 0.35 + 7.6i along a, −2.5 + 8.4i along b and 2.1 + 6.8i along c."]}, "run_times": {"this_property": ["r²SCAN single point with independent-particle optics (8 atoms, 360 k-points, 180-point k-mesh for the optics, 140 bands, k·p interpolation between the k-points): 1.8 min on 4 vCPUs (AMD EPYC)."]}}